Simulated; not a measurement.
{"formula": "Zn5GaAl6", "space_group": "P2/m", "property": "optical response and colour of a metal", "method": {"name": "r²SCAN", "program": "dft", "known_error": "In our tests on 21 metals, its reflectance near 633 nm missed the measured one by 4 percentage points in the median, but by 19 to 28 in copper, TiN and AuAl₂, and in an earlier test by 38 in VN."}, "notes": ["The spectrum is that of independent particles, without local fields or spin–orbit coupling. The free electrons' damping isn't calculated, but taken as 0.1 eV. The transitions between bands are smeared by 0.1 eV, and their lifetimes, which would smooth peaks and dips, are left out.", "A reflectance is a flat surface's at normal incidence, and the colour is that of its mirror reflection in daylight. They and ε are means over polarisations. The film is free-standing and has that mean ε, and the sunlight is AM1.5G. The sphere is far smaller than the wavelength, and a value for a range is a mean over photon energy. The dip is the lowest clear local minimum from 390 to 750 nm, and its place is only rough.", "The lowest plasmon is taken as the first energy at which ε₁ rises through zero with an ε₂ under 2, or under 5 if that zero is sharp. The strongest peak of energy loss can lie far higher. Over 8 eV ε₁ often grazes zero, so the plasmon can be many eV wide, and another zero could have counted. Its energy hasn't been tested against measurement."], "values": {"unscreened_plasma_energy_of_free_electrons_eV": 11.07, "least_unscreened_plasma_energy_over_polarisations_eV": 10.89, "polarisation_of_plasmon_and_onset": "none, as they are those of the mean ε", "lowest_plasmon_eV": 14.73, "interband_onset_eV": null, "reflectance_percent": {"450 nm": 87, "550 nm": 83, "633 nm": 75, "650 nm": 74}, "permittivity_at_633_nm": {"ε1": -24, "ε2": 36}, "dip_in_reflectance": {"wavelength_nm": 650, "reflectance_percent": 74}, "interband_ε2": {"0.5 eV": 76, "0.75 eV": 31, "1 eV": 19, "1.25 eV": 12, "1.5 eV": 12, "2 eV": 36, "3 eV": 9.6, "5 eV": 1.3}, "plasmonic_quality_−ε1/ε2_at_633_nm": 0.67, "colour_CIELAB": {"L*": 92, "a*": -3, "b*": -4, "C*": 5}, "sunlight_absorbed_by_an_opaque_piece_percent": 12, "daylight_through_a_10_nm_film_percent": 8, "width_of_hyperbolic_range_eV": 0.0, "absorption_of_a_small_sphere_in_water_um2_per_um3": {"400 to 700 nm": 4.3, "700 to 1350 nm": 1.0}, "mean_interband_ε2_from_800_to_2500_nm": 25}, "structure": {"cell": {"a": 4.803, "b": 5.671, "c": 6.824, "beta": 90.21}, "sites": [["Zn", "1a", 0, 0, 0], ["Zn", "2m", 0.3313, 0, 0.6685], ["Zn", "2n", 0.3371, 0.5, 0.6654], ["Ga", "1b", 0, 0.5, 0], ["Al", "2j", 0.5, 0.2476, 0], ["Al", "4o", 0.1685, 0.2484, 0.3359]], "relaxed_in": "r²SCAN", "starting_structure": "a calculated one from the Alexandria database"}, "ground_state": {"method": "r²SCAN", "program": "dft", "energy_above_hull_meV_per_atom": 55, "magnetic_order": "none"}, "notes_on_the_results": {"notes": ["The free electrons' plasma energy is 11.07 eV (11.2 at 35° from a, 11.1 along b and 10.9 at 35° from c). With the transitions between bands, the lowest plasmon lies at 14.73 eV, where the mean ε₁ rises through zero and ε₂, with the free electrons' part, is 0.36.", "Up to 8 eV, the mean ε₂ of the transitions between bands has a local peak of 37 at 2.1 eV. It is already over 1 at 0.3 eV, the lowest energy that is looked at, so no onset is given. A clear window, in which it stays under 1 just above the plasmon, is looked for only where the plasmon lies under 5 eV.", "At 633 nm, by axis, ε is −33 + 38i along b, −30 + 40i at 35° from c and −9.5 + 31i at 35° from a. Depending on the polarisation, the reflectance runs from 66 to 79%, a contrast of 13 points.", "Between 0.5 and 5 eV, a small sphere of it in water absorbs with its most prominent peak at 1.87 eV, where its cross-section for each volume is 5.3 μm² per μm³ and ε is −13 + 20i for the polarisation that absorbs most. By 5 eV that cross-section has risen further, to 28. The sphere's plasmon needs ε₁ near −3.5 and a small ε₂.", "The remaining notes are on the crystal's structure and ground state.", "The crystal's relaxation began in space group P-1 with 12 atoms in the primitive cell, and ended within 0.03 Å of the higher symmetry of space group P2/m.", "Another structure of this formula, one from Alexandria in space group C2/m, lies 12 meV per atom below the crystal."]}, "run_times": {"this_property": ["r²SCAN single point with independent-particle optics (12 atoms, 320 k-points, 80-point k-mesh for the optics, 105 bands, k·p interpolation between the k-points): 71 s on 16 vCPUs (Intel Xeon)."]}}